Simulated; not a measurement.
{"formula": "V3OF11", "space_group": "P1", "property": "relaxed structure and formation energy", "method": {"name": "r²SCAN+U+rVV10 (U = 1 eV on V)", "program": "dft", "known_error": "On oxides and halides with a U in our tests, it missed measured formation enthalpies by 0.03 eV per atom and volumes by 2% on average; but in 131 F-rich crystals, r²SCAN+rVV10, mostly without a U, made every volume smaller than the measured one, by 6% on average. Its competing phases and elements may have used any of our builds. Put on one zero, their energies agreed within 0.13 meV per atom in nine of ten, but about one magnetic run in fifty ended in another state."}, "notes": ["The energies of the metals with a U, and of O₂, F₂ and Cl₂, each have a shift that is fitted to measured formation enthalpies.", "In our tests on fluorides of Cr and Co, the method favoured the metal's higher valence by about 0.2 eV per metal atom, which bears on the energy above the hull.", "A label such as V1 counts that element's sites, in the structure's order.", "The formation energy is relative to V's fitted energy, O₂'s fitted energy and F₂'s fitted energy.", "In our tests on five chlorides and bromides, the gap in r²SCAN with a U was up to 1.5 eV too narrow. We have tested no fluoride, whose gap may be several eV too narrow.", "r²SCAN+U+rVV10 can choose the wrong magnetic order, or give one to a crystal that really has none.", "A U can give moments to a compound with one d electron that really has none, as it does the metal SrVO₃, and VO₂, whose ions really pair."], "caution": "Some of these results are doubtful; see the notes after them.", "structure": {"cell": {"a": 4.955, "b": 5.343, "c": 13.874, "alpha": 81.54, "beta": 89.98, "gamma": 89.99}, "sites": [["V", "1a", 0, 0, 0], ["V", "1a", 0.0216, 0.6921, 0.6685], ["V", "1a", 0.0545, 0.3033, 0.3395], ["V", "1a", 0.4862, 0.4706, 0.0063], ["V", "1a", 0.5218, 0.1922, 0.6685], ["V", "1a", 0.5409, 0.8325, 0.3332], ["O", "1a", 0.2216, 0.0464, 0.3691], ["O", "1a", 0.3192, 0.2137, 0.036], ["F", "1a", 0.1434, 0.0523, 0.8852], ["F", "1a", 0.1428, 0.3886, 0.2183], ["F", "1a", 0.1426, 0.7131, 0.5506], ["F", "1a", 0.2113, 0.3772, 0.7029], ["F", "1a", 0.2021, 0.694, 0.0353], ["F", "1a", 0.3385, 0.5267, 0.3687], ["F", "1a", 0.3323, 0.8775, 0.7025], ["F", "1a", 0.4001, 0.2152, 0.5507], ["F", "1a", 0.3987, 0.8848, 0.2183], ["F", "1a", 0.3989, 0.5552, 0.8849], ["F", "1a", 0.6438, 0.1727, 0.786], ["F", "1a", 0.6387, 0.8377, 0.4526], ["F", "1a", 0.6403, 0.5115, 0.1153], ["F", "1a", 0.7115, 0.5076, 0.6339], ["F", "1a", 0.7043, 0.8299, 0.9664], ["F", "1a", 0.736, 0.1565, 0.2998], ["F", "1a", 0.8051, 0.3238, 0.9668], ["F", "1a", 0.8364, 0.662, 0.2995], ["F", "1a", 0.8321, 0.0077, 0.6337], ["F", "1a", 0.8996, 0.3441, 0.4484], ["F", "1a", 0.9009, 0.6718, 0.7861], ["F", "1a", 0.9029, 1.0051, 0.1194]], "relaxed_in": "r²SCAN+U+rVV10 (U = 1 eV on V)", "before_relaxation": {"source": "a calculated one from the Materials Project", "space_group": "P1", "cell": {"a": 5.089, "b": 5.338, "c": 14.024, "alpha": 80.39, "beta": 89.99, "gamma": 90}, "sites": [["V", "1a", 0, 0, 0], ["V", "1a", 0.0127, 0.6858, 0.6667], ["V", "1a", 0.0429, 0.3041, 0.3364], ["V", "1a", 0.4838, 0.4714, 0.0037], ["V", "1a", 0.513, 0.1858, 0.6668], ["V", "1a", 0.5268, 0.833, 0.3325], ["O", "1a", 0.2204, 0.0474, 0.3601], ["O", "1a", 0.3066, 0.2144, 0.027], ["F", "1a", 0.1097, 0.0602, 0.8807], ["F", "1a", 0.1111, 0.405, 0.2141], ["F", "1a", 0.1118, 0.7228, 0.5462], ["F", "1a", 0.2017, 0.3694, 0.6945], ["F", "1a", 0.2026, 0.6961, 0.0291], ["F", "1a", 0.3231, 0.5297, 0.362], ["F", "1a", 0.324, 0.8698, 0.6945], ["F", "1a", 0.4144, 0.2233, 0.5464], ["F", "1a", 0.4164, 0.8943, 0.2133], ["F", "1a", 0.4173, 0.5729, 0.8813], ["F", "1a", 0.6102, 0.1596, 0.7869], ["F", "1a", 0.6102, 0.8257, 0.4533], ["F", "1a", 0.6108, 0.4935, 0.1177], ["F", "1a", 0.7037, 0.5039, 0.6383], ["F", "1a", 0.7063, 0.8245, 0.9733], ["F", "1a", 0.7302, 0.1531, 0.3035], ["F", "1a", 0.7969, 0.3204, 0.971], ["F", "1a", 0.8195, 0.6567, 0.3052], ["F", "1a", 0.8223, 0.0037, 0.6386], ["F", "1a", 0.9139, 0.3272, 0.4501], ["F", "1a", 0.9166, 0.6563, 0.787], ["F", "1a", 0.9183, 0.9939, 0.121]]}}, "values": {"formation_energy_eV_per_atom": -2.874, "energy_above_hull_meV_per_atom": 13, "band_gap_eV": 1.78, "gap_is_direct": false, "least_direct_gap_eV": 1.82, "density_g_per_cm3": 3.45, "volume_Å3_per_atom": 12.11, "magnetic_order": "ferrimagnetic", "kind_of_order_is_decided_in_this_method": false, "net_moment_μB_per_formula_unit": 1.0, "dimensions_of_bonding": 2, "is_polar": true, "nearest_neighbours_Å": {"V–O": 1.6, "V–F": 1.73}, "neighbours": {"V1 and V6": "5 F at 1.73 to 1.98 Å and 1 O at 2.06 Å [VF₅O octahedron, uneven bonds, angles 84 to 97°]", "V2 and V5": "6 F at 1.73 to 1.93 Å [VF₆ octahedron, uneven bonds]", "V3 and V4": "1 O at 1.60 Å and 5 F (4 at 1.73 to 1.93 and 1 at 2.20 Å) [VOF₅ octahedron, uneven bonds, angles 78 to 103°]", "O1 and O2": "2 V (1 at 1.60 and 1 at 2.06 Å) (145° apart)", "F1, F2, F3, F8, F9, F10, F11, F12, F13, F20, F21 and F22": "1 V at 1.73 to 1.74 Å", "F4, F5, F6, F7, F14, F16, F17 and F19": "2 V at 1.88 to 1.98 Å (137 to 149° apart)", "F15 and F18": "2 V (1 at 1.82 and 1 at 2.20 Å) (141° apart)"}, "shortest_distances_of_other_pairs_Å": {"V–V": 3.49}, "lowest_mixture_of_other_formulas": [{"formula": "VF4", "space_group": "P2_1/c", "share_of_atoms": 0.667, "formation_energy_eV_per_atom": -2.982}, {"formula": "VOF3", "space_group": "P2_1/c", "share_of_atoms": 0.333, "formation_energy_eV_per_atom": -2.7, "structure_is_from": "our own calculations"}], "energy_above_that_mixture_meV_per_atom": 13}, "notes_on_the_results": {"notes": ["DFT reaches this structure both by itself and after a learned potential has taken the relaxation's first steps. No distortion of lower symmetry was looked for, except any that an order of spins or orbitals brings, so the crystal may be unstable against one.", "The hull is built from a list of measured and predicted phases of these elements, in the same method. Most of those were relaxed by a learned potential and then loosely by DFT, which in a few left the potential's cell as it was. Where a further search of such a phase's structure and magnetic order ended lower and lowers the hull, that result counts.", "Through their 1 O and 5 F, V1, V3, V4 and V6 each share corners with 4 V (V–O/F–V 137 to 149°). Through their 6 F, V2 and V5 each share corners with 4 V (V–F–V 142°).", "The strongest bonds, judged by their lengths, form layers, and the shortest contact between those is F–F at 2.82 Å.", "Another structure of this formula, one from the Materials Project in space group Pc, lies 7 meV per atom below the crystal. That structure has a formation energy of −2.881 eV per atom and 12.1 Å³ per atom, and is listed with 30 atoms in its primitive cell. On its own mesh of k-points, that structure's gap is 2.0 eV in r²SCAN+U+rVV10 (a full calculation may find another magnetic order, and a gap that differs by about 1 eV).", "The magnetic order is undecided, since the lowest states are too close to rank with confidence.", "Occupations of the d shells' natural orbitals, out of 1 for each spin, with U = 1 eV on V: V1, majority 0.97, 0.33, 0.24, 0.23, 0.22 and minority 0.29, 0.22, 0.20, 0.18, 0.10; V2, majority 0.98, 0.32, 0.23, 0.22, 0.21 and minority 0.29, 0.21, 0.19, 0.18, 0.09; V3, majority 0.37, 0.33, 0.32, 0.29, 0.22 and minority 0.36, 0.32, 0.29, 0.28, 0.22; V4, majority 0.37, 0.33, 0.32, 0.29, 0.22 and minority 0.36, 0.32, 0.29, 0.28, 0.22. Other sites are left out.", "The electrons with a U may settle in several states, and this is the lowest that a search found in this cell.", "The band gap is indirect, from a point near k = (0.24, 0.44, 0.41) to Γ. Both edges of the gap belong to the majority spin. The least direct gap within one spin lies at the zone-boundary point k = (0.5, 0.5, 0.5). Here k is in the reciprocal axes of the conventional cell."]}, "run_times": {"relaxation_and_ground_state": ["The learned potential PET-OMat, first guess at the structure, which DFT may not use (30 atoms): 13 s on 4 vCPUs (Intel Xeon).", "r²SCAN+U+rVV10 single point, 46 runs: from 7 s (30 atoms, 16 k-points, spin-polarised, light settings) to 84 s (60 atoms, 16 k-points, spin-polarised, light settings) on 16 vCPUs, summing to 28 min.", "r²SCAN+U+rVV10 search for the lowest filling of the orbitals, 3 runs (30 atoms, 9 k-points, spin-polarised, light settings): 12 to 73 s each on 16 vCPUs, summing to 2.1 min.", "r²SCAN+U+rVV10 relaxation, 6 runs (spin-polarised): from 21 s (30 atoms, 32 k-points, 2 steps) to 4.8 min (30 atoms, 112 k-points, 6 steps) on 16 vCPUs, summing to 13 min.", "r²SCAN+U+rVV10 single point with band energies, 3 runs (30 atoms, 112 k-points, spin-polarised): from 40 s (bands at 15 k-points) to 1.7 min (bands at 45 k-points) on 16 vCPUs, summing to 3.6 min.", "Together these used 12 vCPU-hours."]}}